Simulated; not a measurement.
{"step": "OC(O)CCO* → CC(O)O* + CO*", "face": "Ir(100)", "about": "Part of a network of reactions for the thermal atomic layer deposition of Ir on itself. The slab was cut from the crystal at rev-vdW-DF2's lattice (a = 3.859 Å), and is 7.7 Å thick, with its lowest 60% of atoms held. In rev-vdW-DF2 its surface energy is 22% above that of the lowest face that was tried, (111). In rev-vdW-DF2's tests of this slab with Cl, CO and an adatom, a finer k-mesh than the energies' moved an energy of adsorption by up to 0.009 eV (0.5%), a wider cell (where the site was the same) by 0.02 eV (0.9%), and more held layers by 0.06 eV (3.3%), where the percentages are of those energies' mean size. This face is as it was cut. A real clean Ir(100) takes on a denser, nearly hexagonal top layer, which many adsorbates undo, and which wasn't calculated.", "method": "Plane-wave PAW DFT in our DFT code. rev-vdW-DF2 made the structures and vibrations, from starts that learned potentials proposed, and r²SCAN+rVV10, optB88-vdW and RPBE are single points on those structures. optB88-vdW is close kin to rev-vdW-DF2, so their agreement shows little, and RPBE has no dispersion, so it binds large fragments too weakly. A star marks what is adsorbed. Each fragment is alone in its cell on a clean face, where a film that grows is crowded and rough. Energies are electronic, with no zero-point energy unless they say so. The slab is Ir80, with its lowest 48 atoms held, in a cell of 1.19 nm² by 25 Å, with a dipole correction. Its k-mesh is 2×2 shifted for structures and 3×3 shifted for energies, which are extrapolated from a Gaussian smearing of 0.2 eV. Each energy had a search for lower electronic states. rev-vdW-DF2's also tested for a magnet, and the other methods have spin only where it found one. Wavenumbers are with the slab held still, so by the reduced mass the stretch of a bond to one of its atoms is too low, by up to about half where that atom is much the lighter. Reactants and products are each at their lowest found, and apart, from runs that aren't among those timed here. Atoms count as bonded within 1.22 times the sum of their covalent radii plus 0.1 Å, and hollows of different stacking aren't told apart.", "search": "The learned potential PET-MAD began 18 scans and 40 guesses with the bonds half made, and refined the lowest, which it also tried at 24 other places. Another learned potential climbed from 32 copies of the lowest tops. DFT tried 4 of the lowest paths, and a lower one may exist. Moves between sites and conformers are taken to be faster than the step. One calculator jumped between all these structures, which is the likely cause of any warning on its trajectory's energy.", "known_errors": ["Against 15 barriers of small molecules on Ru, Rh, Ir and NiAl, derived from measurements (three are those of functionals that match molecular beams, one of them RPBE), the mean absolute error was 0.41 eV (46% of the mean size) in rev-vdW-DF2, 0.50 (55%) in r²SCAN+rVV10, 0.35 (39%) in optB88-vdW and 0.16 (18%) in RPBE. On average rev-vdW-DF2 put the 7 from the gas 0.56 eV (77%) too low, the 5 splittings on the surface 0.29 eV (31%) too low and the 3 recombinations 0.28 eV (22%) too high. In rev-vdW-DF2, 29 differences between them of over 0.2 eV (0.87 on average) were 58% off, and 86% had the right sign. So rev-vdW-DF2 missed our pass mark (0.2 eV and 25%, with differences under 50% off and 85% right in sign). RPBE met it. Trends between faces are barely tested. No measured case had a halogen, a precursor or a large ligand, or was on Mo or a silicide.", "No measured case had B, Si, P, a bare cluster or a C–C scission, and the error in an energy of formation grows with each atom.", "A random 162 steps were searched again on PET-MAD alone, about three times as hard and from another seed. In rev-vdW-DF2 its top was over 0.1 eV lower (about 14% of a typical barrier) in 24, and that much higher in 11. Only 10 of the lower ones were converged saddles that lead to the products, and those were at most 0.5 eV lower.", "As a test of the program alone, VASP made r²SCAN+rVV10 single points on the same structures for 1099 steps of smaller fragments without spin. Its barriers differed from our DFT code's by a mean 0.004 eV (0.6% of their mean size), and by at most 0.03."], "outcome": "The top is a saddle that was converged on DFT's forces, with a negative curvature along its mode. DFT relaxations from its two sides gave the structures before and after it. Those could stop at 0.05 eV/Å, so either may be a shelf and no true minimum.", "top_above_the_reactants_eV": {"rev-vdW-DF2": 0.4, "r²SCAN+rVV10": 0.42, "optB88-vdW": 0.45, "RPBE": 0.48, "range": "0.08 eV, 18% of their mean size (0.05 eV without RPBE)"}, "reaction_energy_eV": {"rev-vdW-DF2": -0.95, "r²SCAN+rVV10": -0.98, "optB88-vdW": -0.89, "RPBE": -1.17, "range": "0.28 eV, 28% of their mean size (0.09 eV without RPBE)", "signs": "agree"}, "rates": {"about": "By transition-state theory, at kT/h over the highest in free energy of the top and the two sides, with no tunnelling, diffusion or count of equivalent paths. Where two fragments meet, a constant is per site, and is to be multiplied by both coverages. The adsorbate's atoms vibrate harmonically on a rigid slab, with imaginary modes and those under 50 cm⁻¹ raised to that, which understates the entropy of what is loosely bound.", "°C": [200, 300, 400], "forward": {"rev-vdW-DF2_zero_point_change_to_the_top_eV": -0.08, "rev-vdW-DF2_prefactor_over_the_top_at_300_°C_per_s": "4.1e+12", "log10_rate_constant_per_s": {"rev-vdW-DF2": [9.1, 9.8, 10.2], "r²SCAN+rVV10": [8.9, 9.6, 10.1], "optB88-vdW": [8.6, 9.4, 9.9], "RPBE": [8.3, 9.1, 9.7], "range": [0.8, 0.7, 0.5], "range_without_RPBE": [0.5, 0.4, 0.3]}}, "backward": {"rev-vdW-DF2_zero_point_change_to_the_top_eV": -0.03, "rev-vdW-DF2_prefactor_over_the_top_at_300_°C_per_s": "1.4e+12", "log10_rate_constant_per_s": {"rev-vdW-DF2": [-2.0, 0.5, 2.2], "r²SCAN+rVV10": [-2.5, 0.0, 1.8], "optB88-vdW": [-1.8, 0.6, 2.3], "RPBE": [-5.2, -2.1, 0.0], "range": [3.4, 2.7, 2.3], "range_without_RPBE": [0.7, 0.6, 0.5]}}}, "in_rev-vdW-DF2": {"apart": {"OC(O)CCO*": "C to 2 Ir; O to 2 Ir", "CC(O)O*": "C to 4 Ir; O to 1 Ir", "CO*": "C to 1 Ir"}, "along_the_path": {"before": {"eV_against_the_top_on_the_structures_mesh": -0.33, "parting_C2–C3_Å": 1.49, "bonded": "C to 1 Ir; C to 2 Ir; O to 2 Ir"}, "top": {"eV_against_the_top_on_the_structures_mesh": 0.0, "parting_C2–C3_Å": 1.85, "bonded": "C to 2 Ir (×2); O to 2 Ir"}, "after": {"eV_against_the_top_on_the_structures_mesh": -1.3, "parting_C2–C3_Å": 3.54, "bonded": "C to 1 Ir; C to 2 Ir; O to 2 Ir"}}, "at_the_top": {"bonds_to_the_slab_Å": {"C2–Ir(s)": [2.06, 2.5], "C3–Ir(s)": [1.96, 2.0], "O6–Ir(s)": [2.12, 2.14]}, "own_bonds_Å": {"O1–C2": 1.19, "C2–C3": 1.85, "C3–C4": 1.49, "C4–O5": 1.19, "C4–O6": 1.45}, "bader_charge_e": -0.97, "bader_charges_e": {"O1": -1.03, "C2": 0.87, "C3": -0.31, "C4": 1.43, "O5": -1.05, "O6": -0.88}, "work_function_eV": {"clean": 5.81, "with_it": 6.41}, "d_band_centre_of_the_bonded_atoms_when_clean_eV": -2.02, "largest_move_of_a_slab_atom_Å": 0.15, "wavenumbers_cm-1": "508i 55 60 154 201 275 291 305 366 404 506 568 610 720 759 985 1741 1774", "structure_Å": "O1 0.00 0.00 2.93; C2 0.11 0.22 1.77; C3 0.83 1.88 1.38; C4 0.78 3.02 2.34; O5 0.69 3.02 3.53; O6 0.85 4.28 1.63; Ir(s) -0.65 1.86 0.04; Ir(s) -0.47 -0.85 0.10; Ir(s) 2.29 1.79 0.08; Ir(s) -0.58 4.57 0.06; Ir(s) 2.27 4.55 0.08"}}, "run_times": ["a search for a fragment's poses with the learned potential PET-MAD (86 atoms): 944 s on 16 vCPUs (Intel Xeon).", "a search for a step's saddles with the learned potential PET-MAD (86 atoms): 1,089 s on 16 vCPUs (Intel Xeon).", "rev-vdW-DF2 search for a saddle and its ends in our DFT code, with the learned potential PET-MAD choosing the steps, 2 runs (86 atoms): 833 to 1,043 s each on 16 vCPUs (AMD EPYC, Intel Xeon).", "rev-vdW-DF2 relaxation of a slab in our DFT code (80 atoms): 58 s on 16 vCPUs (Intel Xeon).", "rev-vdW-DF2 single point on a slab in our DFT code, with a search for lower electronic states, 3 runs (80 to 86 atoms): 29 to 641 s each on 16 vCPUs (AMD EPYC).", "r²SCAN+rVV10 single point on a slab in our DFT code, with a search for lower electronic states, 2 runs (80 to 86 atoms): 193 to 339 s each on 16 vCPUs (AMD EPYC, Intel Xeon).", "optB88-vdW single point on a slab in our DFT code, with a search for lower electronic states, 2 runs (80 to 86 atoms): 49 to 177 s each on 16 vCPUs (AMD EPYC, Intel Xeon).", "RPBE single point on a slab in our DFT code, with a search for lower electronic states, 2 runs (80 to 86 atoms): 56 to 108 s each on 16 vCPUs (AMD EPYC, Intel Xeon).", "searches for saddles and their ends with a learned potential, and not DFT (86 atoms): 23 s on one shared H100.", "rev-vdW-DF2 force constants of an adsorbate by finite differences in our DFT code (86 atoms): 1,445 s on 16 vCPUs (Intel Xeon)."]}